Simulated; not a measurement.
{"formula": "Ba3H5Cl", "space_group": "Cmcm", "property": "relaxed structure and formation energy", "method": {"name": "r²SCAN", "program": "dft", "known_error": "On compounds other than oxides and halides in our tests, it missed measured formation enthalpies by 0.06 eV per atom and volumes by 1.6% on average. Its competing phases and elements may have used any of our builds. Put on one zero, their energies agreed within 0.13 meV per atom in nine of ten, but about one magnetic run in fifty ended in another state."}, "notes": ["A learned potential took the relaxation's first steps, and DFT finished it. No distortion of lower symmetry was looked for, except any that an order of spins or orbitals brings, so the crystal may be unstable against one.", "The hull is built from a list of measured and predicted phases of these elements, in the same method. Most of those were relaxed by a learned potential and then loosely by DFT, which in a few left the potential's cell as it was.", "The formation energy leaves out zero-point energy, which matters with so much hydrogen.", "A label such as Ba1 counts that element's sites, in the structure's order.", "The formation energy is relative to bcc Ba, H₂ molecules and Cl₂ molecules.", "Our list of phases has no other structure of this formula, so none was compared.", "The gap in r²SCAN is typically 20 to 30% too narrow, by our tests."], "values": {"formation_energy_eV_per_atom": -1.02, "energy_above_hull_meV_per_atom": 30, "cohesive_energy_eV_per_atom": 3.14, "band_gap_eV": 2.88, "gap_is_direct": false, "least_direct_gap_eV": 2.98, "density_g_per_cm3": 3.98, "volume_Å3_per_atom": 20.98, "magnetic_order": "none", "dimensions_of_bonding": 3, "is_polar": false, "nearest_neighbours_Å": {"Ba–H": 2.58, "H–H": 2.82, "Ba–Cl": 3.29}, "neighbours": {"Ba1": "8 H (4 at 2.60, 2 at 2.72 and 2 at 3.28 Å) and 1 Cl at 3.32 Å", "Ba2": "7 H at 2.58 to 2.85 Å and 2 Cl at 3.29 Å (Cl–Ba–Cl 82°)", "H1": "6 H (4 at 2.82 and 2 at 2.89 Å) and 6 Ba (4 at 2.85 and 2 at 3.28 Å)", "H2": "4 Ba (1 at 2.66, 1 at 2.72 and 2 at 2.76 Å)", "H3": "4 Ba (1 at 2.58, 2 at 2.60 and 1 at 2.64 Å)", "Cl": "5 Ba (4 at 3.29 and 1 at 3.32 Å)"}, "shortest_distances_of_other_pairs_Å": {"Ba–Ba": 3.74}, "lowest_mixture_of_other_formulas": [{"formula": "Ba7H12Cl2", "space_group": "P-6", "share_of_atoms": 0.933, "formation_energy_eV_per_atom": -0.992, "structure_is_by_analogy": true}, {"formula": "BaHCl", "space_group": "P4/nmm", "share_of_atoms": 0.067, "formation_energy_eV_per_atom": -1.859, "structure_is_from": "the Materials Project"}], "energy_above_that_mixture_meV_per_atom": 30}, "structure": {"cell": {"a": 4.307, "b": 14.401, "c": 12.18}, "sites": [["Ba", "4c", 0, 0.0841, 0.25], ["Ba", "8f", 0, 0.3765, 0.0477], ["H", "4a", 0, 0, 0], ["H", "8f", 0, 0.1926, 0.0677], ["H", "8f", 0, 0.458, 0.6406], ["Cl", "4c", 0, 0.8532, 0.25]], "relaxed_in": "r²SCAN", "before_relaxation": {"source": "a calculated one from the Alexandria database", "space_group": "Cmcm", "cell": {"a": 4.322, "b": 14.466, "c": 12.198}, "sites": [["Ba", "4c", 0, 0.0835, 0.25], ["Ba", "8f", 0, 0.3761, 0.0475], ["H", "4a", 0, 0, 0], ["H", "8f", 0, 0.1921, 0.068], ["H", "8f", 0, 0.4585, 0.6403], ["Cl", "4c", 0, 0.8536, 0.25]]}}, "notes_on_the_results": {"notes": ["Through its 8 H and 1 Cl, Ba1 shares faces with 8 Ba, edges with 2 Ba, and corners with 4 Ba. Through its 7 H and 2 Cl, Ba2 shares faces with 7 Ba, edges with 3 Ba, and corners with 5 Ba.", "The relaxed crystal is itself among the listed phases, one from Alexandria.", "No moments survive from a start with parallel spins.", "The band gap is indirect, from the zone-boundary point k = (0, 1, 0) to Γ. The least direct gap lies at Γ. Here k is in the reciprocal axes of the conventional cell."]}, "run_times": {"relaxation_and_ground_state": ["The learned potential PET-MAD, first guess at the structure, which DFT may not use (18 atoms): 13 s on 4 vCPUs (AMD EPYC).", "r²SCAN single point, 2 runs (18 atoms): 8 s (24 k-points, spin-polarised) and 15 s (108 k-points) on 4 vCPUs.", "r²SCAN relaxation (18 atoms, 24 k-points, 4 steps): 15 s on 4 vCPUs (AMD EPYC).", "r²SCAN single point with band energies (18 atoms, 24 k-points, bands at 57 k-points): 7 s on 16 vCPUs (Intel Xeon).", "r²SCAN single point with band energies (18 atoms, 24 k-points, bands at 8 k-points): 6 s on 4 vCPUs (AMD EPYC).", "Together these used 5.7 vCPU-minutes."]}}